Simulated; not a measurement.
{"formula": "SrPdScSe3", "space_group": "Cmcm", "property": "band gap", "method": {"name": "HSE06, without phonons or spin–orbit coupling", "program": "dft", "known_error": "In our tests HSE06 closed several narrow gaps, of up to 0.3 eV, and an optical one of 0.75 eV. A zero can also be false where the real crystal has a lower symmetry."}, "notes": ["The calculation keeps the crystal's symmetry, so it could miss a gap that needs orbitals or charges to order, or atoms to pair."], "structure": {"cell": {"a": 3.94, "b": 13.885, "c": 10.134}, "sites": [["Sr", "4c", 0, 0.2408, 0.25], ["Pd", "4c", 0, 0.5255, 0.25], ["Sc", "4a", 0, 0, 0], ["Se", "4c", 0, 0.9166, 0.25], ["Se", "8f", 0, 0.364, 0.5506]], "relaxed_in": "r²SCAN", "starting_structure": "a calculated one from the Open Quantum Materials Database"}, "values": {"band_gap_eV": 0.0}, "ground_state": {"method": "r²SCAN", "program": "dft", "energy_above_hull_meV_per_atom": 114, "band_gap_eV": 0.0, "magnetic_order": "none"}, "run_times": {"this_property": ["HSE06 single point with band energies (12 atoms, 81 k-points, bands at 11 k-points): 51 s on 16 vCPUs (Intel Xeon).", "HSE06 single point (12 atoms, 81 k-points): 88 s on 16 vCPUs (Intel Xeon).", "Together these used 37 vCPU-minutes."]}}